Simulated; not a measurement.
{"formula": "Y2TiSnO7", "space_group": "Imma", "property": "Bader charges", "method": {"name": "r²SCAN, with Bader's analysis of the density", "program": "our DFT code", "known_error": "In our tests on over 100 crystals, our DFT code's and VASP's mean charges of an element differed by 0.01 e in the median, and by about 0.3 e at most, in perchlorates, where our DFT code's match a calculation with all the electrons."}, "notes": ["Sites are numbered by element in the order of the structure's list, and are given only where an element's atoms differ by 0.05 e or more.", "A Bader charge is not an oxidation state: in a salt it's usually smaller, and in an alloy it also counts how the atoms share the space.", "Our own script averages the atoms' charges, and gives any maximum of the density on a bond between two like atoms of a non-metal or metalloid to those atoms.", "The values leave out spin–orbit coupling.", "The remaining notes are on the crystal's structure and ground state.", "In a wide-gap oxide of Ti, V, Nb, Ta, Mo or W, the gap in r²SCAN is typically 0 to 15% below the measured edge of absorption, by our tests."], "values": {"mean_charges_e": {"Y": 2.28, "Ti": 2.39, "Sn": 2.59, "O": -1.36}, "charges_of_unlike_sites_e": {"O1": -1.46, "O2": -1.3, "O3": -1.38, "O4": -1.35}, "mean_basin_volumes_Å3": {"Y": 12.4, "Ti": 6.8, "Sn": 9.8, "O": 13.3}}, "structure": {"cell": {"a": 7.226, "b": 7.263, "c": 10.255}, "sites": [["Y", "4a", 0, 0, 0], ["Y", "4c", 0.25, 0.25, 0.25], ["Ti", "4b", 0, 0, 0.5], ["Sn", "4d", 0.25, 0.25, 0.75], ["O", "4e", 0, 0.25, 0.1265], ["O", "4e", 0, 0.25, 0.4303], ["O", "4e", 0, 0.25, 0.8435], ["O", "16j", 0.2039, 0.0354, 0.6246]], "relaxed_in": "r²SCAN", "starting_structure": "a calculated one from the Materials Project"}, "ground_state": {"method": "r²SCAN", "program": "our DFT code", "energy_above_hull_meV_per_atom": 10, "magnetic_order": "none"}, "run_times": {"this_property": ["Our DFT code, r²SCAN single point with Bader charges (22 atoms, 5×5×5 k-mesh): 27 s on 4 vCPUs (AMD EPYC)."]}}